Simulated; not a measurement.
{"formula": "Ca2Ni15Cu2", "space_group": "R-3m", "property": "orbital make-up of the electronic states", "method": {"name": "r²SCAN, with Löwdin's projections of the states", "program": "our DFT code", "known_error": "In our tests on 61 crystals, our DFT code and VASP agreed within 0.05 eV on a centre and 1 point on a share nine times in ten, but another choice of orbitals often changes a share by 10 to 60% of itself, and typically moves a centre by 0.1 eV, or by 0.3 for an early metal's d and 0.7 for a metal's p."}, "notes": ["Our DFT code projects the states on free atoms' orbitals, made orthogonal by Löwdin's method, and our own script averages over energy, so counts and shares are approximate.", "A shell's centre is the mean energy of the middle 80% of its filled states, over all its element's atoms, and its marks are the means around their 10% and 90% points. Its count includes its share of the bonds, so a formally empty shell has one too.", "Energies are from the Fermi level, and states are counted down to −12 eV. A shell may have gaps between its marks, so its centre is a mean and needn't be a level. Weight in a distant band can pull a mark far out, and the centre too.", "Densities of states are of both spins, and are converged to about 5%, except beside narrow peaks and in dips. Those at the Fermi level are averaged over about 0.1 eV, so beside a steep edge they take in its tail.", "The rest of the states lies in shells that aren't named, such as most elements' outer s, or in no orbital, as between the atoms. Most metals' empty p shells aren't projected on, so their neighbours' counts and shares take in part of that weight.", "The empty d shell of Ca is projected on for the shares, and not for the counts.", "The d shell of Ca is wide enough to take in part of the neighbours' states, so its weight at the Fermi level can be too high.", "The remaining notes are on the crystal's structure and ground state.", "r²SCAN can give a metal moments that are too large, or that the real one lacks, and can choose the wrong order."], "structure": {"cell": {"a": 8.285, "c": 11.921}, "sites": [["Ca", "6c", 0, 0, 0.344], ["Ni", "9d", 0.5, 0, 0.5], ["Ni", "18f", 0.2913, 0, 0], ["Ni", "18h", 0.1653, 0.8347, 0.1797], ["Cu", "6c", 0, 0, 0.0993]], "relaxed_in": "r²SCAN", "starting_structure": "a calculated one from the Alexandria database"}, "values": {"filled_shells": {"Ni 3d": {"electrons_per_atom": 8.9, "centre_eV": -2.08, "lower_mark_eV": -3.9, "upper_mark_eV": -0.6}, "Cu 3d": {"electrons_per_atom": 9.8, "centre_eV": -2.92, "lower_mark_eV": -4.3, "upper_mark_eV": -1.4}}, "states_at_the_fermi_level_per_eV_per_atom": 0.97, "mean_states_per_eV_per_atom_in_ranges_from_the_fermi_level": {"−1.5 to 0 eV": 1.9, "−0.3 to 0 eV": 0.89, "0 to 0.3 eV": 0.94, "0 to 1.5 eV": 0.56}, "shares_at_the_fermi_level_percent": {"Ni 3d": 87, "Cu 3d": 2, "Ca 3d": 1, "the rest": 10}, "states_at_the_fermi_level_per_eV_per_atom_of_its_element": {"Ca 3d": 0.12, "Ni 3d": 1.06, "Cu 3d": 0.18}}, "ground_state": {"method": "r²SCAN", "program": "our DFT code", "energy_above_hull_meV_per_atom": 19, "magnetic_order": "ferromagnetic"}, "notes_on_the_results": {"notes": ["Within 1.5 eV of the Fermi level the density of states, per eV and atom and averaged over about 0.1 eV, is highest (2.72) at −1.15 eV. Within 1.5 eV of the Fermi level it is lowest (0.33) at +1.15 eV."]}, "run_times": {"this_property": ["Our DFT code, r²SCAN single point with density of states, 2 runs (19 atoms, 6×6×6 k-mesh, 11×11×11 k-mesh for the density of states, spin-polarised): 2.6 to 2.7 min each on 16 vCPUs (Intel Xeon).", "Of these, the runs added for the analysis of the shells (methods run: r²SCAN) used 43 vCPU-minutes.", "Of these, the runs added for the analysis of the Fermi level (methods run: r²SCAN) used 42 vCPU-minutes.", "A calculation may also rest on runs that weren't added for it."]}}